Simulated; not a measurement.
{"formula": "Na4ZnU3N8", "space_group": "R-3m", "property": "band gap", "method": {"name": "HSE06, without phonons or spin–orbit coupling, but for the values that name the coupling", "program": "dft", "known_error": "In our three tests on gaps that end in an empty f level, HSE06 without spin–orbit coupling lay 0 to 1.1 eV above the measured optical gap."}, "notes": ["Whether the gap is direct is left open, since the calculated cell is nearly 4 copies of a smaller one, whose bands it folds together.", "The change that spin–orbit coupling makes to the gap is from HSE06 made self-consistent with it.", "The remaining notes are on the crystal's structure and ground state.", "One of its competing phases is an azide, and r²SCAN makes azides too stable beside N₂. So an azide can seem stable though the real one would release energy by giving off N₂.", "In our tests against measurement, r²SCAN bound U₂N₃ too strongly, by 0.12 to 0.15 eV per atom, though it had UN's formation energy right."], "structure": {"cell": {"a": 6.828, "c": 16.723}, "sites": [["Na", "3a", 0, 0, 0], ["Na", "9e", 0.5, 0, 0], ["Zn", "3b", 0, 0, 0.5], ["U", "9d", 0.5, 0, 0.5], ["N", "6c", 0, 0, 0.2298], ["N", "18h", 0.1537, 0.8463, 0.1043]], "relaxed_in": "r²SCAN", "starting_structure": "a calculated one from the Alexandria database"}, "values": {"band_gap_eV": 2.42, "gap_type": null, "least_direct_gap_eV": null, "band_gap_with_spin_orbit_eV": 2.12}, "ground_state": {"method": "r²SCAN", "program": "dft", "energy_above_hull_meV_per_atom": 30, "band_gap_eV": 1.2, "band_gap_with_spin_orbit_eV": 0.99, "magnetic_order": "none"}, "run_times": {"this_property": ["HSE06 single point (16 atoms, 4×4×4 k-mesh): 40 s on 16 vCPUs (Intel Xeon).", "HSE06 single point with band energies (16 atoms, 16 k-points, bands at 1 k-point): 20 s on 16 vCPUs (AMD EPYC).", "HSE06+SOC single point with band energies (16 atoms, 16 k-points, bands at 1 k-point): 1.8 min on 16 vCPUs (AMD EPYC).", "Together these used 45 vCPU-minutes."]}}